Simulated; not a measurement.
{"formula": "HgAl2TeSe3", "space_group": "P1", "property": "spin–orbit splittings at the band edges", "method": {"name": "r²SCAN with spin–orbit coupling", "program": "dft", "known_error": "In our tests on 11 semiconductors with no atom heavier than tellurium, r²SCAN's split-off energies were typically 5% under the measured ones (in Carrier and Wei, arXiv:cond-mat/0403409), while its gaps are usually too narrow, and its spin splittings have had only one test against measurement (Sakano et al., arXiv:1205.3005)."}, "notes": ["The bands, and so the gap, were made self-consistent with spin–orbit coupling, with no atom moved.", "Coordinates of k are in the reciprocal axes of the conventional cell.", "The remaining notes are on the crystal's structure and ground state.", "The gap in r²SCAN+rVV10 is typically 20 to 30% too narrow, by our tests.", "With spin–orbit coupling a gap in r²SCAN+rVV10 is usually too narrow, so it needn't be nearer the real one than the gap without."], "caution": "Some of these results are doubtful; see the notes after them.", "values": {"r²SCAN_gap_without_the_coupling_eV": 1.74, "r²SCAN_gap_with_the_coupling_eV": 1.63, "valence_top_at": "near k = (−0.01, 0.01, 0.01)", "conduction_bottom_at": "near k = (−0.01, 0.01, 0.01)", "valence_spin_splitting_meV": 4, "valence_spin_splitting_coefficient_α_eV_Å": 0.21, "conduction_spin_splitting_meV": 5, "conduction_spin_splitting_coefficient_α_eV_Å": 0.28}, "structure": {"cell": {"a": 5.852, "b": 5.915, "c": 6.811, "alpha": 114.11, "beta": 114.37, "gamma": 91.34}, "sites": [["Hg", "1a", 0, 0, 0], ["Al", "1a", 0.2392, 0.737, 0.4954], ["Al", "1a", 0.4991, 0.5194, 0.0155], ["Te", "1a", 0.6056, 0.1471, 0.7153], ["Se", "1a", 0.1328, 0.5971, 0.739], ["Se", "1a", 0.4052, 0.4097, 0.2806], ["Se", "1a", 0.871, 0.8688, 0.2816]], "relaxed_in": "r²SCAN+rVV10", "starting_structure": "a calculated one from the Open Quantum Materials Database"}, "ground_state": {"method": "r²SCAN+rVV10", "program": "dft", "energy_above_hull_meV_per_atom": 43, "magnetic_order": "none"}, "notes_on_the_results": {"notes": ["Without the coupling, the valence edge at Γ has three levels within 304 meV. With it, the second pair of levels there lies 182 meV lower than the first, and the third 627 meV lower. The closest fit to one threefold level has a split-off energy of 491 meV. That doesn't count as a value, since levels so far apart may be unrelated, and fit by chance.", "Without the coupling, the conduction edge isn't a threefold level that lies clear of the other bands, so it gets no split-off energy.", "Spins at the valence edge: the band's two branches lie 3.6 meV apart. The edge lies 0.010 Å⁻¹ from Γ, where time reversal makes them meet, and under 1 meV higher than the band there. Near Γ they part by 2αk, with a linear coefficient α of 0.21 eV Å roughly along [3 −2 −1], 0.07 roughly along [1 3 0], and next to nothing at right angles to both. The spins keep mostly to one axis, roughly along [1 3 2]. Their component along it makes up 91% of their squared length, with each direction of k weighted by its splitting squared. Rashba's pattern makes up 59% of the spins' squared length, with the same weights.", "Spins at the conduction edge: the band's two branches lie 5.4 meV apart. The edge lies 0.010 Å⁻¹ from Γ, where time reversal makes them meet, and under 1 meV lower than the band there. Near Γ they part by 2αk, with a linear coefficient α of 0.28 eV Å along [2 −3 −2], 0.16 roughly along [2 2 1], and next to nothing at right angles to both. The spins circle round the point at right angles to k, in Rashba's pattern. Their component along any one axis makes up at most 76% of their squared length, with each direction of k weighted by its splitting squared. Rashba's pattern makes up 86% of the spins' squared length, with the same weights."]}, "run_times": {"this_property": ["r²SCAN single point (7 atoms, 4×4×4 k-mesh): 19 s on 4 vCPUs (Intel Xeon).", "r²SCAN single point (7 atoms, 252 k-points): 19 s on 16 vCPUs (Intel Xeon).", "r²SCAN single point with band energies (7 atoms, 4×4×4 k-mesh, bands at 196 k-points): 16 s on 16 vCPUs (Intel Xeon).", "r²SCAN single point with band energies, 2 runs (7 atoms, 4×4×4 k-mesh): 28 s (bands at 15 k-points) and 59 s (bands at 52 k-points) on 4 vCPUs (Intel Xeon).", "r²SCAN+SOC single point with band energies (7 atoms, 4×4×4 k-mesh, with a search for the band edges over many further k-points): 54 s on 16 vCPUs (Intel Xeon).", "Together these used 31 vCPU-minutes."]}}